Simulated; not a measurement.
{"formula": "ZnSnAsP", "space_group": "I2_12_12_1", "property": "band gap", "method": {"name": "HSE06, without phonons or spin–orbit coupling, but for the values that name the coupling", "program": "dft", "known_error": "In our tests on 150 semiconductors to which it gave 1 to 4 eV, HSE06 missed the measured gap by 0.3 eV on average, and was up to about 1 eV too narrow in ionic ones."}, "notes": ["The change that spin–orbit coupling makes to the gap is from HSE06 made self-consistent with it.", "In our tests on 16 gaps under 4 eV, HSE06 with the coupling was 0.2 eV narrower than measured on average, and it can be 1 eV narrower in an ionic crystal."], "values": {"band_gap_eV": 1.14, "gap_type": "direct", "valence_top_at": "Γ", "conduction_bottom_at": "Γ", "least_direct_gap_eV": 1.14, "band_gap_with_spin_orbit_eV": 1.07, "least_direct_gap_with_spin_orbit_eV": 1.07}, "structure": {"cell": {"a": 5.738, "b": 5.765, "c": 11.557}, "sites": [["Zn", "4c", 0, 0.25, 0.1164], ["Sn", "4c", 0, 0.25, 0.6237], ["As", "4a", 0.7791, 0, 0.25], ["P", "4b", 0.25, 0.0168, 0]], "relaxed_in": "r²SCAN", "starting_structure": "a calculated one, made by putting other elements into a structure from the Materials Project or the Crystallography Open Database and relaxing it with the learned potential PET-OMat"}, "ground_state": {"method": "r²SCAN", "program": "dft", "energy_above_hull_meV_per_atom": 5, "band_gap_eV": 0.76, "band_gap_with_spin_orbit_eV": 0.7, "magnetic_order": "none"}, "run_times": {"this_property": ["HSE06 single point with band energies (8 atoms, 75 k-points, bands at 1 k-point): 57 s on 16 vCPUs (AMD EPYC).", "HSE06 single point (8 atoms, 16 k-points): 12 s on 16 vCPUs (AMD EPYC).", "HSE06+SOC single point (8 atoms, 16 k-points): 47 s on 16 vCPUs (AMD EPYC).", "Together these used 31 vCPU-minutes."]}}